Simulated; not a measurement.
{"formula": "Ba2UCmO6", "space_group": "Fm-3m", "property": "electric field gradients and quadrupole couplings", "method": {"name": "r²SCAN+U (U = 1 eV on uranium)", "program": "dft", "known_error": "In our tests on 74 crystals, none a known magnet or with a U, 83 quadrupole couplings lay typically 10% from the measured ones, but small ones can be far off, and in four salts with nearly degenerate d orbitals Fe's Mössbauer splittings were mostly 1.6 to 3 times too large."}, "notes": ["The gradients are for atoms at rest. Vzz is the tensor's principal value of largest size. A coupling is the size of eQVzz/h, for the isotope's tabulated quadrupole moment Q (Stone, IAEA, INDC(NDS)-0833, 2021).", "Spin–orbit coupling is left out, which can move the gradients at and beside U and Cm. In our tests it moved some heavy elements' by next to nothing, and Bi's in Bi₂Se₃ by over half.", "The gradients are those of the magnetic state, whose order, uneven filling of the orbitals or slight distortion can give a site a gradient or an asymmetry that the structure's symmetry forbids. Where it makes a site's atoms differ, the largest is given. An NQR line leaves out the hyperfine field of that order, which would split it.", "The remaining notes are on the crystal's structure and ground state.", "Nearly all the compounds of Cm from which the hull is built are copies of like elements' compounds, so a missing competing phase is likelier than usual.", "The ground state's moments on uranium are the spins alone, without the orbital moments that spin–orbit coupling brings. The real moments on uranium, and their order, may be quite different, or they may vanish.", "In our tests on UO₂, CeO₂ and CeF₃, the gap in r²SCAN+U was about 1 to 3 eV too narrow (against the measured gaps in Chen and Kaltsoyannis, J. Phys. Chem. C 126, 11426, 2022; Lukens et al., Chemical Science, 2023; and Itoh et al., Journal of Luminescence, 2009).", "With spin–orbit coupling a gap in r²SCAN+U is usually too narrow, so it needn't be nearer the real one than the gap without.", "r²SCAN+U can choose the wrong magnetic order, or give one to a crystal that really has none."], "caution": "The crystal's structure or ground state is in some doubt; see the notes after the results.", "structure": {"cell": {"a": 8.878}, "sites": [["Ba", "8c", 0.25, 0.25, 0.25], ["U", "4a", 0, 0, 0], ["Cm", "4b", 0.5, 0.5, 0.5], ["O", "24e", 0.2416, 0, 0]], "relaxed_in": "r²SCAN+U (U = 1 eV on uranium)", "starting_structure": "a guess, made by putting other elements into another crystal's structure, with its cell estimated from like compounds, by learned potentials and a fit to DFT's volumes"}, "values": {"sites": {"Ba": {"Vzz_1e21_V_per_m2": 0.0}, "U": {"Vzz_1e21_V_per_m2": 0.0}, "Cm": {"Vzz_1e21_V_per_m2": 0.0}, "O": {"Vzz_1e21_V_per_m2": -1.83, "asymmetry": 0.0, "Vzz_axis": "along ⟨100⟩ (along its bonds to Cm and U)", "isotope": "17O", "quadrupole_coupling_size_MHz": 1.13, "highest_NQR_line_MHz": 0.339}}}, "ground_state": {"method": "r²SCAN+U", "program": "dft", "energy_above_hull_meV_per_atom": 0, "magnetic_order": "ferromagnetic"}, "notes_on_the_results": {"notes": ["Among the atoms of O, Vzz lies along 3 different directions.", "By Löwdin's projections, O's p orbital along the axis of Vzz holds 1.60 electrons, and the two across it 1.64 each on average. These counts move charge from anions to cations, so they compare only between sites with like neighbours, and to about 0.03 electron. In our tests an imbalance of under 0.2 electron followed the gradient poorly.", "The remaining notes are on the crystal's structure and ground state.", "One compound that might be among its lowest competing phases, Ba₁₇U₁₁O₄₂ (from the Materials Project, space group P-1, with 70 atoms in its primitive cell), went uncalculated, so the energy above the hull may be too low.", "The electrons with a U may settle in several states, and this is the lowest that a search found in this cell."]}, "run_times": {"this_property": ["r²SCAN+U single point with electric field gradients (10 atoms, 6×6×6 k-mesh, spin-polarised): 54 s on 4 vCPUs (Intel Xeon).", "r²SCAN+U single point (10 atoms, 6×6×6 k-mesh, spin-polarised): 65 s on 4 vCPUs (Intel Xeon).", "Together these used 7.9 vCPU-minutes."]}}